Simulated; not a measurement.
{"formula": "ZrTaAs", "space_group": "Pnma", "property": "optical response and colour of a metal", "method": {"name": "r²SCAN", "program": "dft", "known_error": "In our tests on 21 metals, its reflectance near 633 nm missed the measured one by 4 percentage points in the median, but by 19 to 28 in copper, TiN and AuAl₂, and in an earlier test by 38 in VN."}, "notes": ["The spectrum is that of independent particles, without local fields or spin–orbit coupling. The free electrons' damping isn't calculated, but taken as 0.1 eV. The transitions between bands are smeared by 0.1 eV, and their lifetimes, which would smooth peaks and dips, are left out.", "A reflectance is a flat surface's at normal incidence, and the colour is that of its mirror reflection in daylight. They and ε are means over polarisations. The film is free-standing and has that mean ε, and the sunlight is AM1.5G. The sphere is far smaller than the wavelength, and a value for a range is a mean over photon energy.", "The lowest plasmon is taken as the first energy at which ε₁ rises through zero with an ε₂ under 2, or under 5 if that zero is sharp. The strongest peak of energy loss can lie far higher. Over 8 eV ε₁ often grazes zero, so the plasmon can be many eV wide, and another zero could have counted. Its energy hasn't been tested against measurement."], "values": {"unscreened_plasma_energy_of_free_electrons_eV": 3.13, "least_unscreened_plasma_energy_over_polarisations_eV": 2.82, "polarisation_of_plasmon_and_onset": "along a", "lowest_plasmon_eV": 19.92, "interband_onset_eV": null, "reflectance_percent": {"450 nm": 50, "550 nm": 54, "633 nm": 54, "650 nm": 54}, "permittivity_at_633_nm": {"ε1": 3.8, "ε2": 23}, "interband_ε2": {"0.5 eV": 66, "0.75 eV": 45, "1 eV": 35, "1.25 eV": 28, "1.5 eV": 25, "2 eV": 23, "3 eV": 15, "5 eV": 12}, "colour_CIELAB": {"L*": 78, "a*": -1, "b*": 3, "C*": 4}, "sunlight_absorbed_by_an_opaque_piece_percent": 44, "daylight_through_a_10_nm_film_percent": 20, "width_of_hyperbolic_range_eV": 0.0, "absorption_of_a_small_sphere_in_water_um2_per_um3": {"400 to 700 nm": 13, "700 to 1350 nm": 4.8}, "mean_interband_ε2_from_800_to_2500_nm": 37}, "structure": {"cell": {"a": 7.041, "b": 3.631, "c": 8.513}, "sites": [["Zr", "4c", 0.0412, 0.25, 0.1677], ["Ta", "4c", 0.1351, 0.25, 0.5594], ["As", "4c", 0.2553, 0.25, 0.8569]], "relaxed_in": "r²SCAN", "starting_structure": "a calculated one from the Open Quantum Materials Database"}, "ground_state": {"method": "r²SCAN", "program": "dft", "energy_above_hull_meV_per_atom": 0, "magnetic_order": "none"}, "notes_on_the_results": {"notes": ["The free electrons' plasma energy is 3.13 eV (3.3 along a, 2.8 along b and 3.3 along c). The plasmon is given for light polarised along a, where the crystal conducts best. That polarisation's ε₁ first rises through zero at 1.40 eV, but with an ε₂ of 24 that is too damped to count as a plasmon. The lowest zero that is sharp, or has little loss, is the plasmon at 19.92 eV.", "For light polarised along a, the ε₂ of the transitions between bands is already over 1 at 0.3 eV, the lowest energy that is looked at, so no onset is given. A clear window, in which it stays under 1 just above the plasmon, is looked for only where the plasmon lies under 5 eV.", "At 633 nm, depending on the polarisation, it reflects 54% along a, 56% along b and 51% along c, a contrast of 5 points.", "The absorption of a small sphere of it in water has no strong, clear peak between 0.5 and 5 eV, but rises to 44 μm² per μm³ by 5 eV. The sphere's plasmon needs ε₁ near −3.5 and a small ε₂.", "From 5.77 eV to 7.65 eV, ε₁ is negative for one polarisation and positive for another, and that is the widest of several such stretches. But to count as hyperbolic it has to be larger in size than ε₂ in both, and no such range is 0.05 eV wide. Within that stretch it comes nearest at 6.09 eV, where ε is −1.2 + 7.8i along a, −2.0 + 7.9i along b and 1.9 + 7.5i along c."]}, "run_times": {"this_property": ["r²SCAN single point with independent-particle optics (12 atoms, 280 k-points, 140-point k-mesh for the optics, 186 bands, k·p interpolation between the k-points): 2.3 min on 4 vCPUs (AMD EPYC)."]}}